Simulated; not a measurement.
{"formula": "CsPbI3", "space_group": "Pnma", "property": "relaxed structure and ground state", "method": {"name": "rVV10", "program": "VASP 6.6.1", "in_general": "The crystal is relaxed with density functional theory in VASP, a plane-wave PAW code, using rVV10, a nonlocal van der Waals functional, with spin. DFT starts from a learned potential's guess (PET-MAD or PET-OMat) where that lies near the starting structure, and from the starting structure too where the guess goes far. A few collinear magnetic orders are tried wherever a moment survives, and the relaxation keeps the starting symmetry unless such an order lowers it. All this is at 0 K, for perfectly ordered crystals, without zero-point energy, spin–orbit coupling or a Hubbard U. VASP gives the energies, forces and stresses, and our own optimiser moves the atoms and the cell, with the stress corrected for the finite cutoff.", "caveats": ["Spin–orbit coupling, which is left out, may narrow this gap. In our tests on 186 insulators with lead, pooled over methods from PBE and r²SCAN to hybrids and G₀W₀, it took 0.3 eV off the gap in the median, and up to 1.4.", "Two forms have this group. This is the black perovskite, and the yellow form is calculated apart."]}, "structure": {"cell": {"a": 9.255, "b": 12.562, "c": 8.12}, "sites": [["Cs", "4c", 0.1022, 0.25, 0.4489], ["Pb", "4a", 0, 0, 0], ["I", "4c", 0.4939, 0.25, 0.5959], ["I", "8d", 0.1835, 0.5435, 0.6642]], "relaxed_in": "rVV10", "starting_structure": "a measured one from the Crystallography Open Database", "before_relaxation": {"space_group": "Pnma", "cell": {"a": 8.864, "b": 12.484, "c": 8.578}, "sites": [["Cs", "4c", 0.0616, 0.25, 0.4799], ["Pb", "4a", 0, 0, 0], ["I", "4c", 0.497, 0.25, 0.5646], ["I", "8d", 0.1987, 0.5327, 0.6955]]}}, "values": {"volume_Å3_per_atom": 47.2, "density_g_per_cm3": 5.07, "formation_energy_eV_per_atom": -1.028, "band_gap_eV": 1.83, "least_direct_gap_eV": 1.83, "magnetic_order": "none"}, "measured": ["Measured at 295 K: a = 8.864 Å, b = 12.484 Å and c = 8.578 Å (Straus et al., Journal of the American Chemical Society, 2019; COD 4127359). The relaxed volume is 0.6% smaller. In the measured cell, the relaxed fractional coordinates put the farthest atom 0.45 Å from its measured place."], "notes_on_the_results": {"notes": ["Relaxed CsPbI₃: space group Pnma, 20 atoms in the primitive cell, 47.20 Å³ per atom, 5.07 g/cm³", "Neighbours: Cs has 9 I at 3.82 to 4.54 Å. Pb has 6 I (2 at 3.24 and 4 at 3.26 Å) [PbI₆ octahedron, angles 84 to 96°]. I1 has 2 Pb at 3.24 Å (152° apart) and 3 Cs (1 at 3.82, 1 at 3.83 and 1 at 4.54 Å). I2 has 2 Pb at 3.26 Å (141° apart) and 3 Cs (1 at 3.82, 1 at 4.00 and 1 at 4.15 Å).", "DFT ends in this structure both from the starting structure and from a learned potential's guess.", "Formation energy: −1.028 eV per atom, from bcc Cs (space group Im-3m), fcc Pb (space group Fm-3m) and solid I₂ (space group Cmce).", "Magnetism: no moments survive from a start with parallel spins.", "Band gap (rVV10): 1.83 eV, direct, at Γ. Spin–orbit coupling, which is left out, may narrow this gap. In our tests on 186 insulators with lead, pooled over methods from PBE and r²SCAN to hybrids and G₀W₀, it took 0.3 eV off the gap in the median, and up to 1.4."]}, "run_times": {"this_calculation": ["VASP, rVV10 single point, 2 runs (20 atoms, 8 k-points, spin-polarised, light settings): 1.8 to 2.4 min each on 32 vCPUs (AMD EPYC).", "The learned potential PET-OMat, finite-difference Hessian to precondition DFT's relaxation, 3 runs (20 atoms): 7 to 8 s each on 4 vCPUs (Intel Xeon), summing to 22 s.", "VASP, rVV10 relaxation, 3 runs (20 atoms): from 5.4 min (24 k-points, 3 steps) to 13 min (8 k-points, 7 steps) on 32 vCPUs, summing to 24 min.", "VASP, rVV10 single point with band energies (20 atoms, 12 k-points, bands at 51 k-points): 4.7 min on 32 vCPUs (AMD EPYC).", "Together these used 18 vCPU-hours."]}}